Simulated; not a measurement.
{"formula": "InAlI4", "space_group": "P2_1/m", "property": "orbital make-up of the electronic states", "method": {"name": "r²SCAN+rVV10, with Löwdin's projections of the states", "program": "our DFT code", "known_error": "In our tests on 61 crystals, our DFT code and VASP agreed within 0.05 eV on a centre and 1 point on a share nine times in ten, but another choice of orbitals often changes a share by 10 to 60% of itself, and typically moves a centre by 0.1 eV, or by 0.3 for an early metal's d and 0.7 for a metal's p."}, "notes": ["Our DFT code projects the states on free atoms' orbitals, made orthogonal by Löwdin's method, and our own script averages over energy, so counts and shares are approximate.", "A shell's centre is the mean energy of the middle 80% of its filled states, over all its element's atoms, and its marks are the means around their 10% and 90% points. Its count includes its share of the bonds, so a formally empty shell has one too.", "Energies are from the valence-band top, and states are counted down to −17 eV. A shell may have gaps between its marks, so its centre is a mean and needn't be a level. Weight in a distant band can pull a mark far out, and the centre too.", "The shares of the highest filled and the lowest empty state are means over any states that are degenerate with them. Those within 0.3 eV can differ, since a flatter band nearby can outweigh that state.", "The rest of the states lies in shells that aren't named, such as most elements' outer s, or in no orbital, as between the atoms.", "These states are calculated without spin–orbit coupling, which would split I 5p and In 5p.", "The remaining notes are on the crystal's structure and ground state.", "The gap of a halide in r²SCAN+rVV10 is typically 25 to 35% too narrow, by our tests.", "With spin–orbit coupling a gap in r²SCAN+rVV10 is usually too narrow, so it needn't be nearer the real one than the gap without."], "caution": "The crystal's structure or ground state is in some doubt; see the notes after the results.", "structure": {"cell": {"a": 7.081, "b": 11.661, "c": 12.005, "beta": 96.15}, "sites": [["In", "4f", 0.0924, 0.0186, 0.2985], ["Al", "2e", 0.0675, 0.25, 0.0272], ["Al", "2e", 0.2777, 0.25, 0.5572], ["I", "2e", 0.3993, 0.25, 0.3631], ["I", "2e", 0.8271, 0.25, 0.1719], ["I", "2e", 0.8826, 0.25, 0.8333], ["I", "2e", 0.9169, 0.25, 0.5117], ["I", "4f", 0.2741, 0.0718, 0.0525], ["I", "4f", 0.3873, 0.0693, 0.6633]], "relaxed_in": "r²SCAN+rVV10", "starting_structure": "a calculated one from the Materials Project"}, "values": {"filled_shells": {"In 5s": {"electrons_per_atom": 2.0, "centre_eV": -2.6, "lower_mark_eV": -4.3, "upper_mark_eV": -0.4}, "In 5p": {"electrons_per_atom": 0.9, "centre_eV": null, "lower_mark_eV": null, "upper_mark_eV": -1.2}, "Al 3p": {"electrons_per_atom": 1.7, "centre_eV": null, "lower_mark_eV": null, "upper_mark_eV": -2.3}, "I 5p": {"electrons_per_atom": 5.2, "centre_eV": -1.94, "lower_mark_eV": -4.0, "upper_mark_eV": -0.8}}, "shares_within_0.3_eV_of_the_valence_band_top_percent": {"I 5p": 60, "In 5s": 38, "In 5p": 1, "Al 3p": 1, "the rest": 1}, "shares_within_0.3_eV_of_the_conduction_band_bottom_percent": {"In 5p": 67, "I 5p": 12, "Al 3p": 3, "In 5s": 1, "the rest": 18}, "shares_of_the_highest_filled_state_percent": {"I 5p": 60, "In 5s": 38, "Al 3p": 1, "the rest": 1}, "shares_of_the_lowest_empty_state_percent": {"In 5p": 71, "I 5p": 11, "Al 3p": 2, "In 5s": 1, "the rest": 16}}, "ground_state": {"method": "r²SCAN+rVV10", "program": "our DFT code", "energy_above_hull_meV_per_atom": 0, "magnetic_order": "none"}, "notes_on_the_results": {"notes": ["Part of In 5p lies far down, among the s bands, which pull its lower mark down to −12.4 eV, and can pull its centre too, which comes out at −3.42 eV, so neither is given as a value.", "Part of Al 3p lies far down, among the s bands, which pull its lower mark down to −12.2 eV, and can pull its centre too, which comes out at −5.75 eV, so neither is given as a value.", "The remaining notes are on the crystal's structure and ground state.", "The ground state's band edges weren't searched for again with spin–orbit coupling, so its gap with that may be too wide."]}, "run_times": {"this_property": ["Our DFT code, r²SCAN+rVV10 single point with density of states (24 atoms, 36 k-points, 200-point k-mesh for the density of states): 2.4 min on 16 vCPUs (AMD EPYC)."]}}